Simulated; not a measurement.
{"material": "amorphous Si₈₂Zr₁₈ oxynitride with 67% N", "nominal_atomic_percent": {"N": 40.18, "O": 19.79, "Si": 32.82, "Zr": 7.21}, "how_its_cells_were_made": "The learned potential PET-MAD-S 1.6 cooled 6 melts of about 100 atoms (starting temperature 3600 to 4100 K) at 80 to 90 K/ps, with its pressure corrected to DFT's, to 45% of their starting temperature, and then to 300 K in a few ps. VASP, in r²SCAN+rVV10 without spin, then relaxed each glass's atoms and volume at 0 K. Springs kept the hot anions from pairing. So fast a quench leaves more disorder than a real glass has, and the composition may really crystallise or unmix.", "cell": "Number 3 of 6. One cell's values scatter about the glass's.", "atoms_in_the_cell": {"N": 40, "O": 20, "Si": 33, "Zr": 7}, "structure": {"method": "A learned potential's quench, last relaxed in r²SCAN+rVV10 by our DFT code.", "cubic_cell_side_angstrom": 10.559, "positions_angstrom": {"N": [[10.2, 8.89, 0.06], [3.01, 2.82, 2.88], [1.83, 0.63, 1.94], [2.56, 7.15, 9.2], [9.63, 5.47, 2.46], [8.02, 7.63, 3.64], [9.89, 0.2, 8.47], [5.77, 6.8, 5.33], [7.17, 8.88, 0.17], [8.04, 2.58, 8.15], [1.51, 4.91, 3.8], [5.49, 8.57, 2.38], [2.92, 8.79, 4.98], [0.71, 7.59, 3.49], [0.41, 7.04, 7.63], [9.64, 4.74, 7.6], [4.37, 4.57, 4.45], [6.56, 9.21, 6.4], [1.78, 4.59, 8.36], [7.17, 4.86, 3.71], [3.79, 9.63, 7.55], [7.91, 2.25, 2.12], [7.39, 6.51, 1.23], [4.35, 4.87, 9.53], [2.07, 0.95, 4.86], [9.59, 0.05, 3.06], [1.78, 10.28, 9.85], [8.02, 6.94, 7.11], [10.08, 1.2, 6.18], [6.22, 0.39, 8.53], [9.01, 3.76, 10.54], [0.37, 2.34, 3.41], [4.76, 0.43, 5.7], [5.08, 7.01, 0.1], [5.72, 2.5, 3.76], [2.7, 8.67, 1.96], [4.22, 0.29, 3.15], [0.15, 6.13, 10.4], [9.42, 9.07, 6.1], [1.48, 9.82, 6.98]], "O": [[6.92, 0.11, 3.86], [8.21, 2.24, 4.5], [3.06, 2.16, 10.51], [8.13, 9.04, 8.6], [3.33, 6.71, 3.46], [0.93, 3.91, 1.3], [2.62, 1.52, 7.88], [6.4, 4.76, 6.46], [8.02, 0.79, 10.39], [2.65, 6.12, 5.96], [5.14, 2.73, 7.96], [5.12, 6.89, 7.91], [5.16, 4.19, 1.8], [0.97, 3.35, 5.98], [6.54, 2.76, 10.22], [0.09, 2.62, 8.43], [7.43, 5.31, 9.13], [10.33, 1.11, 0.61], [4.12, 10.38, 0.56], [9.91, 6.07, 5.2]], "Si": [[9.49, 1.72, 7.76], [3.04, 10.32, 5.74], [7.26, 10.12, 9.61], [8.25, 1.03, 3.36], [2.46, 10.53, 8.21], [2.76, 1.17, 3.28], [1.14, 6.07, 8.9], [2.71, 0.68, 0.45], [0.56, 3.85, 7.48], [4.23, 6.53, 9.32], [6.2, 7.81, 1.03], [7.29, 3.17, 3.49], [10.54, 10.47, 10.03], [0.67, 1.95, 5.14], [5.4, 10.22, 7.12], [2.98, 5.53, 4.5], [6.43, 2.12, 8.62], [10.41, 10.21, 6.89], [8.55, 4.16, 8.82], [4.52, 3.52, 3.11], [8.01, 2.34, 0.43], [8.02, 8.65, 6.98], [4.19, 9.56, 1.99], [10.18, 4.8, 0.87], [5.44, 0.89, 4.2], [1.46, 3.55, 2.8], [0.17, 5.95, 3.76], [0.2, 1.03, 2.22], [2.4, 8.04, 3.53], [6.35, 6.36, 6.93], [9.63, 6.27, 6.82], [5.9, 5.17, 4.92], [8.03, 6.11, 2.78]], "Zr": [[2.43, 7.8, 6.94], [3.37, 3.22, 8.85], [8.71, 7.55, 10.08], [6.21, 8.46, 4.35], [9.64, 8.74, 4.03], [5.96, 4.99, 0.18], [1.55, 8.07, 0.35]]}}, "density": {"method": "The volume that VASP's r²SCAN+rVV10 gave after the learned potential's quench.", "known_error": "It was 4% from the measured density (root mean square) in 45 oxide glasses and dense films.", "g_per_cm3": 3.45}, "thermal_conductivity": {"method": "Calculated by the harmonic theory of Allen and Feldman, in r²SCAN+rVV10 without spin, by our plane-wave PAW DFT code. That relaxed the cell's atoms again at its volume, to 0.003 eV/Å, and found its force constants by perturbation theory, at 500 eV and Γ. They were interpolated to 4×4×4 wavevectors, with the long-ranged forces of the Born charges. A mode's diffusivity sums its couplings to the others by the heat flux, and we gave that sum's delta function a Gaussian's standard deviation of 1.7 meV, which is four spacings of the lower half of the modes. The modes have Bose–Einstein statistics, and the structure is frozen at every temperature. Anharmonicity, the long free paths of sound waves, any electrons' heat and a film's interfaces are left out.", "known_error": "It usually reads low, and it failed its check on films. For about 55 bulk oxide glasses at room temperature, it gave a median 0.8 of the measured value, and 0.65 to 1.1 for eight in ten. About a quarter of those were measured as diffusivities, which we multiplied by our own heat capacities. For 19 oxide and nitride films the median was 0.8 too, but that range was 0.5 to 1.6, and it predicted the changes between one laboratory's films no better than assuming none. In–Zn and In–Ga–Zn oxides read 0.45 to 0.75, and no oxide of Hf or Zr could be checked. Other temperatures are nearly unchecked, and the cold values can be much lower still, as Si₃N₄'s was at 100 K.", "at_300_k_w_per_m_k": 1.07, "along_x_y_and_z_at_300_k_w_per_m_k": [1.1, 1.05, 1.05], "by_temperature_w_per_m_k": {"100 K": 0.421, "150 K": 0.652, "200 K": 0.83, "250 K": 0.964, "300 K": 1.07, "400 K": 1.21, "500 K": 1.29, "600 K": 1.35}}, "dielectric_response": {"method": "Perturbation theory in r²SCAN+rVV10 by our DFT code, on a shifted 2×2×2 mesh, with the ions' part from the harmonic modes at Γ. One soft mode can dominate that part in a cell.", "known_error": "These weren't themselves checked against measurements. In 356 oxide cells both constants were a median 2% above those of a method in VASP, whose static constant erred by about 25% against measured oxides. That one was 1.6 to 1.8 times too high for five of nine films with much La or Zr, and only 0.4 to 0.6 of the four highest measured constants, those of Nb₂O₅, SrTa₂O₆, LaLuO₃ and a bismuth borate.", "electronic_dielectric_constant": 4.1, "static_dielectric_constant": 10.2, "mean_born_charges_e": {"N": -2.53, "O": -2.08, "Si": 3.36, "Zr": 4.57}}, "run_times": ["r²SCAN+rVV10 relaxation, perturbation theory with a field and Allen–Feldman sums in our DFT code (100 atoms): 311 s on 16 vCPUs (AMD EPYC)."]}